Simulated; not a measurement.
{"formula": "Li6CoCl8", "space_group": "Fm-3m", "property": "Bader charges", "method": {"name": "r²SCAN+U (U = 2.3 eV on Co), with Bader's analysis of the density", "program": "our DFT code", "known_error": "In our tests on over 100 crystals, our DFT code's and VASP's mean charges of an element differed by 0.01 e in the median, and by about 0.3 e at most, in perchlorates, where our DFT code's match a calculation with all the electrons."}, "notes": ["Sites are numbered by element in the order of the structure's list, and are given only where an element's atoms differ by 0.05 e or more.", "A Bader charge is not an oxidation state: in a salt it's usually smaller, and in an alloy it also counts how the atoms share the space.", "Our own script averages the atoms' charges, and gives any maximum of the density on a bond between two like atoms of a non-metal or metalloid to those atoms.", "The remaining notes are on the crystal's structure and ground state.", "In our tests on five chlorides and bromides, the gap in r²SCAN with a U was up to 1.5 eV too narrow.", "r²SCAN+U can choose the wrong magnetic order, or give one to a crystal that really has none."], "values": {"mean_charges_e": {"Li": 0.91, "Co": 1.27, "Cl": -0.84}, "charges_of_unlike_sites_e": {"Cl1": -0.91, "Cl2": -0.82}, "mean_basin_volumes_Å3": {"Li": 3.6, "Co": 10.4, "Cl": 29.4}}, "structure": {"cell": {"a": 10.231}, "sites": [["Li", "24d", 0, 0.25, 0.25], ["Co", "4a", 0, 0, 0], ["Cl", "8c", 0.25, 0.25, 0.25], ["Cl", "24e", 0.2402, 0, 0]], "relaxed_in": "r²SCAN+U (U = 2.3 eV on Co)", "starting_structure": "a measured one from the Crystallography Open Database"}, "ground_state": {"method": "r²SCAN+U", "program": "our DFT code", "energy_above_hull_meV_per_atom": 0, "magnetic_order": "antiferromagnetic"}, "notes_on_the_results": {"notes": ["The remaining notes are on the crystal's structure and ground state.", "The spins lie 7.2 Å or more apart and hardly couple, so they would be paramagnetic at all but the lowest temperatures."]}, "run_times": {"this_property": ["Our DFT code, r²SCAN+U single point with Bader charges (30 atoms, 108 k-points, spin-polarised): 58 s on 16 vCPUs (AMD EPYC)."]}}